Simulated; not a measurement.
{"formula": "Sc3MgIn4", "space_group": "I4/mmm", "property": "Bader charges", "method": {"name": "r²SCAN, with Bader's analysis of the density", "program": "our DFT code", "known_error": "In our tests on over 100 crystals, our DFT code's and VASP's mean charges of an element differed by 0.01 e in the median, and by about 0.3 e at most, in perchlorates, where our DFT code's match a calculation with all the electrons."}, "notes": ["Sites are numbered by element in the order of the structure's list, and are given only where an element's atoms differ by 0.05 e or more.", "A Bader charge is not an oxidation state: in a salt it's usually smaller, and in an alloy it also counts how the atoms share the space.", "Our own script averages the atoms' charges, and gives any maximum of the density on a bond between two like atoms of a non-metal or metalloid to those atoms.", "Electrons between the atoms, as in an electride, count as an atom's unless the density has a maximum there.", "The remaining notes are on the crystal's structure and ground state.", "r²SCAN can give a metal moments that are too large, or that the real one lacks, and can choose the wrong order."], "caution": "The crystal's structure or ground state is in some doubt; see the notes after the results.", "structure": {"cell": {"a": 4.494, "c": 17.522}, "sites": [["Sc", "2a", 0, 0, 0], ["Sc", "4e", 0, 0, 0.2453], ["Mg", "2b", 0, 0, 0.5], ["In", "8g", 0, 0.5, 0.1241]], "relaxed_in": "r²SCAN", "starting_structure": "a calculated one from the Alexandria database"}, "values": {"mean_charges_e": {"Sc": 1.27, "Mg": 1.45, "In": -1.32}, "charges_of_unlike_sites_e": {"Sc1": 1.34, "Sc2": 1.24}, "mean_basin_volumes_Å3": {"Sc": 13.8, "Mg": 7.5, "In": 32.0}}, "ground_state": {"method": "r²SCAN", "program": "our DFT code", "energy_above_hull_meV_per_atom": 23, "magnetic_order": "ferromagnetic", "kind_of_order_is_decided_in_this_method": false}, "notes_on_the_results": {"notes": ["The remaining notes are on the crystal's structure and ground state.", "The magnetic order is undecided, since the lowest states are too close to rank with confidence."]}, "run_times": {"this_property": ["Our DFT code, r²SCAN single point with Bader charges (8 atoms, 512 k-points, spin-polarised): 85 s on 4 vCPUs (AMD EPYC)."]}}